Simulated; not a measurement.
{"step": "NiCl2* → NiCl* + Cl*", "face": "NiAl(100)", "about": "Part of a network of reactions for the thermal atomic layer deposition of NiAl on itself. The slab was cut from the crystal at rev-vdW-DF2's lattice (a = 2.881 Å), and is 8.6 Å thick, with its lowest 57% of atoms held and Al outermost. In rev-vdW-DF2 its surface energy is 26% above that of the lowest face that was tried, (110), at chemical potentials midway between those of the film's equilibria with its two neighbouring solids. In rev-vdW-DF2's tests of this slab with Cl, CO and an adatom, a finer k-mesh than the energies' moved an energy of adsorption by up to 0.02 eV (1.4%), a wider cell (where the site was the same) by 0.007 eV (0.4%), and more held layers by 0.03 eV (1.9%), where the percentages are of those energies' mean size.", "method": "Plane-wave PAW DFT in our DFT code. rev-vdW-DF2 made the structures and vibrations, from starts that learned potentials proposed, and r²SCAN+rVV10, optB88-vdW and RPBE are single points on those structures. optB88-vdW is close kin to rev-vdW-DF2, so their agreement shows little, and RPBE has no dispersion, so it binds large fragments too weakly. A star marks what is adsorbed. Each fragment is alone in its cell on a clean face, where a film that grows is crowded and rough. Energies are electronic, with no zero-point energy unless they say so. The slab is Al48Ni36, with its lowest 48 atoms held, in a cell of 1.00 nm² by 25 Å, with a dipole correction. Its k-mesh is 2×2 shifted for structures and 3×3 shifted for energies, which are extrapolated from a Gaussian smearing of 0.2 eV. Each energy had a search for lower electronic states. rev-vdW-DF2's also tested for a magnet, and the other methods have spin only where it found one. Wavenumbers are with the slab held still, so by the reduced mass the stretch of a bond to one of its atoms is too low, by up to about half where that atom is much the lighter. Reactants and products are each at their lowest found, and apart, from runs that aren't among those timed here. For a metal complex that any cycle doses, a whole silane, H2, O2, O3 and N2O, that is only among the forms in which it lands from the gas. Free molecules and solids were relaxed in rev-vdW-DF2 too, in cells and meshes of their own, and each method has one cutoff for them and the slab. Atoms count as bonded within 1.22 times the sum of their covalent radii plus 0.1 Å, and hollows of different stacking aren't told apart.", "search": "The learned potential PET-MAD began 18 scans and 40 guesses with the bonds half made, and refined the lowest, which it also tried at 24 other places. Another learned potential climbed from 32 copies of the lowest tops. DFT tried 1 of the lowest paths, and a lower one may exist. Moves between sites and conformers are taken to be faster than the step. One calculator jumped between all these structures, which is the likely cause of any warning on its trajectory's energy.", "known_errors": ["Against 15 barriers of small molecules on Ru, Rh, Ir and NiAl, derived from measurements (three are those of functionals that match molecular beams, one of them RPBE), the mean absolute error was 0.41 eV (46% of the mean size) in rev-vdW-DF2, 0.50 (55%) in r²SCAN+rVV10, 0.35 (39%) in optB88-vdW and 0.16 (18%) in RPBE. On average rev-vdW-DF2 put the 7 from the gas 0.56 eV (77%) too low, the 5 splittings on the surface 0.29 eV (31%) too low and the 3 recombinations 0.28 eV (22%) too high. In rev-vdW-DF2, 29 differences between them of over 0.2 eV (0.87 on average) were 58% off, and 86% had the right sign. So rev-vdW-DF2 missed our pass mark (0.2 eV and 25%, with differences under 50% off and 85% right in sign). RPBE met it. Trends between faces are barely tested. No measured case had a halogen, a precursor or a large ligand, or was on Mo or a silicide.", "In all 26 whole reactions that were checked against tabulated enthalpies (of metal halides, carbonyls and RuO₄), all four methods put the way from the gaseous precursor to the film too far uphill, by a mean 1.6 to 1.9 eV a molecule (47% to 57% of the mean size). Their spread doesn't show this error, and how it's shared among the steps is unknown.", "A random 162 steps were searched again on PET-MAD alone, about three times as hard and from another seed. In rev-vdW-DF2 its top was over 0.1 eV lower (about 14% of a typical barrier) in 24, and that much higher in 11. Only 10 of the lower ones were converged saddles that lead to the products, and those were at most 0.5 eV lower.", "As a test of the program alone, VASP made r²SCAN+rVV10 single points on the same structures for 1099 steps of smaller fragments without spin. Its barriers differed from our DFT code's by a mean 0.004 eV (0.6% of their mean size), and by at most 0.03."], "outcome": "The top is a saddle that was converged on DFT's forces, with a negative curvature along its mode. DFT relaxations from its two sides gave the structures before and after it. Those could stop at 0.05 eV/Å, so either may be a shelf and no true minimum.", "top_above_the_reactants_eV": {"rev-vdW-DF2": 0.16, "r²SCAN+rVV10": 0.22, "optB88-vdW": 0.16, "RPBE": 0.15, "range": "0.07 eV, 41% of their mean size (0.06 eV without RPBE)"}, "top_above_the_free_molecule_eV": {"rev-vdW-DF2": -5.37, "r²SCAN+rVV10": -5.15, "optB88-vdW": -5.39, "RPBE": -4.29, "range": "1.10 eV, 22% of their mean size (0.24 eV without RPBE)", "signs": "agree"}, "reaction_energy_eV": {"rev-vdW-DF2": -0.15, "r²SCAN+rVV10": -0.08, "optB88-vdW": -0.17, "RPBE": -0.2, "range": "0.12 eV, 80% of their mean size (0.09 eV without RPBE)", "signs": "agree"}, "rates": {"about": "By transition-state theory, at kT/h over the highest in free energy of the top and the two sides, with no tunnelling, diffusion or count of equivalent paths. Where two fragments meet, a constant is per site, and is to be multiplied by both coverages. The adsorbate's atoms vibrate harmonically on a rigid slab, with imaginary modes and those under 50 cm⁻¹ raised to that, which understates the entropy of what is loosely bound.", "°C": [200, 300, 400], "forward": {"rev-vdW-DF2_zero_point_change_to_the_top_eV": -0.01, "rev-vdW-DF2_prefactor_over_the_top_at_300_°C_per_s": "3.9e+12", "log10_rate_constant_per_s": {"rev-vdW-DF2": [10.9, 11.3, 11.5], "r²SCAN+rVV10": [10.3, 10.8, 11.0], "optB88-vdW": [11.0, 11.3, 11.5], "RPBE": [11.1, 11.3, 11.5], "range": [0.8, 0.5, 0.5], "range_without_RPBE": [0.7, 0.5, 0.5]}}, "backward": {"rev-vdW-DF2_zero_point_change_to_the_top_eV": -0.01, "rev-vdW-DF2_prefactor_over_the_top_at_300_°C_per_s": "2.7e+12", "log10_rate_constant_per_s": {"rev-vdW-DF2": [9.1, 9.7, 10.1], "r²SCAN+rVV10": [9.3, 9.9, 10.3], "optB88-vdW": [9.0, 9.6, 10.0], "RPBE": [8.7, 9.4, 9.8], "range": [0.6, 0.5, 0.5], "range_without_RPBE": [0.3, 0.3, 0.3]}}, "from_the_gas": {"about": "Of an ideal gas that is trapped at every collision, and then either leaves or takes this step, on 15 sites a nm².", "collisions_per_site_and_s_at_10_Pa": [7100.0, 6400.0, 5900.0], "log10_chance_per_collision": {"rev-vdW-DF2": [0.0, 0.0, 0.0], "r²SCAN+rVV10": [0.0, 0.0, 0.0], "optB88-vdW": [0.0, 0.0, 0.0], "RPBE": [0.0, 0.0, 0.0], "range": [0.0, 0.0, 0.0], "range_without_RPBE": [0.0, 0.0, 0.0]}}}, "in_rev-vdW-DF2": {"apart": {"NiCl2*": "Ni to 4 Al and 1 Ni; Cl to 1 Al (×2)", "NiCl*": "Ni to 4 Al and 1 Ni; Cl to 1 Al", "Cl*": "Cl to 2 Al"}, "along_the_path": {"before": {"eV_against_the_top_on_the_structures_mesh": -0.17, "parting_Ni1–Cl2_Å": 2.36, "bonded": "Ni to 4 Al and 1 Ni; Cl to 1 Al (×2)"}, "top": {"eV_against_the_top_on_the_structures_mesh": 0.0, "parting_Ni1–Cl2_Å": 2.92, "bonded": "Ni to 4 Al and 1 Ni; Cl to 2 Al; Cl to 1 Al"}, "after": {"eV_against_the_top_on_the_structures_mesh": -0.23, "parting_Ni1–Cl2_Å": 4.67, "bonded": "Ni to 4 Al and 1 Ni; Cl to 1 Al (×2)"}}, "at_the_top": {"bonds_to_the_slab_Å": {"Ni1–Al(s)": [2.36, 2.37, 2.46, 2.46], "Ni1–Ni(s)": [2.73], "Cl2–Al(s)": [2.3, 2.82], "Cl3–Al(s)": [2.31]}, "own_bonds_Å": {"Ni1–Cl3": 2.27}, "bader_charge_e": -2.66, "bader_charges_e": {"Ni1": -1.12, "Cl2": -0.81, "Cl3": -0.73}, "work_function_eV": {"clean": 4.22, "with_it": 4.62}, "d_band_centre_of_the_bonded_atoms_when_clean_eV": -1.98, "largest_move_of_a_slab_atom_Å": 0.11, "wavenumbers_cm-1": "82i 73 83 124 145 155 190 239 290", "structure_Å": "Ni1 0.00 0.00 1.32; Cl2 2.81 -0.09 2.10; Cl3 -0.41 1.95 2.40; Ni(s) 0.02 0.12 -1.41; Al(s) -1.95 -0.39 0.04; Al(s) -0.40 2.10 0.10; Al(s) 2.03 0.45 0.01; Al(s) 0.38 -1.93 0.02; Al(s) 4.36 -1.11 -0.02"}}, "doubts": ["Some of these results are doubtful; see the notes after them."], "notes_on_the_results": {"doubts": ["On PET-MAD the molecule broke as it landed in 21 of 112 tries, so it probably also has a faster way to split than this one."]}, "run_times": ["a search for a fragment's poses with the learned potential PET-MAD (87 atoms): 1,008 s on 16 vCPUs (Intel Xeon).", "a search for a step's saddles with the learned potential PET-MAD (87 atoms): 451 s on 16 vCPUs (Intel Xeon).", "rev-vdW-DF2 search for a saddle and its ends in our DFT code, with the learned potential PET-MAD choosing the steps (87 atoms): 346 s on 16 vCPUs (Intel Xeon).", "rev-vdW-DF2 relaxation of a slab in our DFT code (84 atoms): 53 s on 16 vCPUs (Intel Xeon).", "rev-vdW-DF2 single point on a slab in our DFT code, with a search for lower electronic states, 3 runs (84 to 87 atoms): 25 to 516 s each on 16 vCPUs (AMD EPYC, Intel Xeon).", "r²SCAN+rVV10 single point on a slab in our DFT code, with a search for lower electronic states, 2 runs (84 to 87 atoms): 158 to 214 s each on 16 vCPUs (AMD EPYC, Intel Xeon).", "optB88-vdW single point on a slab in our DFT code, with a search for lower electronic states, 2 runs (84 to 87 atoms): 35 to 37 s each on 16 vCPUs (AMD EPYC).", "RPBE single point on a slab in our DFT code, with a search for lower electronic states, 2 runs (84 to 87 atoms): 34 to 58 s each on 16 vCPUs (AMD EPYC, Intel Xeon).", "searches for saddles and their ends with a learned potential, and not DFT (87 atoms): 14 s on one shared H100.", "rev-vdW-DF2 force constants of an adsorbate by finite differences in our DFT code (87 atoms): 325 s on 16 vCPUs (AMD EPYC)."]}